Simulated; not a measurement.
{"formula": "Ba2CaBi2CuF14", "space_group": "C2/c", "property": "refractive index and optical absorption", "method": {"name": "r²SCAN by independent particles, moved to HSE06's gap, without excitons, local fields, phonons or spin–orbit coupling", "program": "dft", "known_error": "We have no test on magnets, and in our tests on 54 other crystals with direct gaps over 1.2 eV, it missed the refractive index measured below the gap by 3% on average."}, "notes": ["The onsets share the error of HSE06's gap. In our tests on 44 magnetic insulators of 3d metals, HSE06 missed the measured gap, mostly an edge of absorption, by 0.7 eV on average, and was usually too wide.", "Coordinates of k are in the reciprocal axes of the conventional cell.", "The remaining notes are on the crystal's structure and ground state.", "r²SCAN can choose the wrong magnetic order, or give one to a crystal that really has none."], "caution": "Some of these results are doubtful; see the notes after them.", "structure": {"cell": {"a": 14.009, "b": 5.422, "c": 16.521, "beta": 91.35}, "sites": [["Ba", "8f", 0.1876, 0.4164, 0.3824], ["Ca", "4e", 0, 0.9629, 0.25], ["Bi", "8f", 0.1, 0.4749, 0.1209], ["Cu", "4a", 0, 0, 0], ["F", "8f", 0.0204, 0.1176, 0.3888], ["F", "8f", 0.0349, 0.3627, 0.8281], ["F", "8f", 0.0713, 0.2912, 0.9847], ["F", "8f", 0.1164, 0.2595, 0.2381], ["F", "8f", 0.1452, 0.2217, 0.5308], ["F", "8f", 0.1508, 0.221, 0.6968], ["F", "8f", 0.2451, 0.1056, 0.8868]], "relaxed_in": "r²SCAN", "starting_structure": "a calculated one from the Materials Project"}, "values": {"refractive_index_at_long_wavelengths": 1.56, "electronic_permittivity": 2.43, "refractive_index_at_589_nm": 1.57, "refractive_index_at_589_nm_by_polarisation": {"at 38° from c": 1.57, "along b": 1.57, "at 37° from a": 1.58}, "birefringence_at_long_wavelengths": 0.01, "birefringence_at_589_nm": 0.011, "abbe_number": 75, "onset_of_direct_absorption_at_1_per_μm_eV": 6.99, "onset_above_band_gap_eV": 2.38, "onset_of_direct_absorption_at_10_per_μm_eV": 8.47, "direct_absorption_at_589_nm_per_μm": 0, "efficiency_of_an_ideal_solar_cell_0.5_μm_thick_by_direct_absorption_percent": 0.0}, "ground_state": {"method": "r²SCAN", "program": "dft", "energy_above_hull_meV_per_atom": 56, "magnetic_order": "ferromagnetic", "kind_of_order_is_decided_in_this_method": false}, "notes_on_the_results": {"notes": ["Every transition is moved up by 2.79 eV, which makes the least direct gap 4.61 eV, as in HSE06. That is also its band gap.", "The transition across r²SCAN's least direct gap, at the zone-boundary point k = (0.5, 0.5, 0), is forbidden or nearly so: its Kane energy 2|p|²/m is under 0.01 eV. No transition at that point up to 3.0 eV higher has a mean Kane energy of 1 eV.", "Direct absorption that is under 1 per μm, but can still matter in a thick piece, begins at the least direct gap of 4.61 eV.", "Some polarisation reaches 1 per μm at 5.40 eV, but from 5.43 to 6.97 eV none does, and only at 7.00 eV do they all. The first polarisation lies at 5° from c and the last along b, 90° apart. In between, the strongest absorption falls back to 0.00 per μm, at 5.81 eV.", "Up to 12 eV, the mean ε₂, smoothed by 0.1 eV, has peaks of 1.8 at 8.8 eV and 3.0 at 9.9 eV.", "The shift exceeds the gap that it corrects, so the strength of the absorption near the edge is uncertain. Where that absorption is strong, the index is uncertain too, even at long wavelengths. In a magnet one shift for all transitions is crude, and those within an ion's own shell, which colour many such crystals, are missing. If p, d or f levels of Bi form a band edge, spin–orbit coupling mixes them, which can brighten a weak or forbidden transition, though not one that parity forbids, and can shrink the spread between polarisations.", "A weaker band lies below the main absorption, and the onset at 1 per μm may be either's.", "The remaining notes are on the crystal's structure and ground state.", "The crystal's relaxation moved far from the starting structure.", "The magnetic order is undecided, since the lowest states are too close to rank with confidence.", "Without a U, the gap in r²SCAN of a compound with moments on an open d shell can be several times too narrow."]}, "run_times": {"this_property": ["HSE06 single point with band energies (40 atoms, 12 k-points, bands at 3 k-points, spin-polarised): 2.2 min on 32 vCPUs (Intel Xeon).", "r²SCAN single point with independent-particle optics (40 atoms, 80 k-points, 40-point k-mesh for the optics, 337 bands, k·p interpolation between the k-points, spin-polarised): 2.1 min on 16 vCPUs (AMD EPYC).", "r²SCAN single point with independent-particle optics (40 atoms, 80 k-points, 1 k-point for the optics, 89 empty bands, spin-polarised): 1.7 min on 16 vCPUs (AMD EPYC).", "Together these used 2.2 vCPU-hours."]}}